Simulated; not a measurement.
{"formula": "Eu2VO4(CO3)", "space_group": "P-1", "property": "Mössbauer parameters", "of": {"nucleus": "151Eu"}, "method": {"name": "r²SCAN", "program": "dft", "known_error": "In our tests its isomer shifts missed 26 measured ones by 1.3 mm/s on average, of a range of 14."}, "notes": ["The parameters are for atoms at rest. Velocities are for the γ ray of 21.54 keV. The coupling is eQVzz, for the ground level's tabulated quadrupole moment Q of +903 mb (Stone, IAEA, INDC(NDS)-0833, 2021). A site's number counts its element's sites in the structure's order.", "The isomer shift is against EuF₃, from the density at the nucleus by a straight line that is fitted to the measured shifts of 26 sites. It spreads the shifts of Eu(II) about half as widely again as they are measured. For Eu(III) it has held only in oxides and a fluoride. Beside Cl and Br, r²SCAN left that ion partly divalent, and its shift 4 mm/s too low. We haven't compared this nucleus's calculated couplings with measured ones.", "Spin–orbit coupling is left out, which can move the gradients at and beside Eu. In our tests it moved some heavy elements' by next to nothing, and Bi's in Bi₂Se₃ by over half.", "The gradients are those of the magnetic state, whose order, uneven filling of the orbitals or slight distortion can give a site a gradient or an asymmetry that the structure's symmetry forbids.", "In a metal, Eu that is really trivalent or of intermediate valence can come out too nearly divalent, with a shift that is several mm/s too low.", "The remaining notes are on the crystal's structure and ground state.", "r²SCAN can make the volume of a compound of divalent Eu 5% too small. It also binds trivalent Eu too weakly, by about 0.6 eV for each Eu atom beyond its usual error, in our test against measurement.", "r²SCAN can choose the wrong magnetic order in a metal."], "caution": "The crystal's structure or ground state is in some doubt; see the notes after the results.", "structure": {"cell": {"a": 6.721, "b": 6.761, "c": 7.046, "alpha": 94.32, "beta": 117.33, "gamma": 91.92}, "sites": [["Eu", "2i", 0.198, 0.372, 0.2958], ["Eu", "2i", 0.2515, 0.105, 0.7972], ["V", "2i", 0.2525, 0.8539, 0.2759], ["C", "2i", 0.3295, 0.5981, 0.7701], ["O", "2i", -0.0127, 0.2864, 0.9028], ["O", "2i", 0.1573, 0.0296, 0.4015], ["O", "2i", 0.1954, 0.7309, 0.7643], ["O", "2i", 0.241, 0.4255, 0.663], ["O", "2i", 0.3802, 0.9718, 0.1516], ["O", "2i", 0.4154, 0.6941, 0.4425], ["O", "2i", 0.4575, 0.3673, 0.1246]], "relaxed_in": "r²SCAN", "starting_structure": "a guess, made by putting other elements into another crystal's structure, and relaxing or resizing it with learned potentials"}, "values": {"sites": {"Eu1": {"isomer_shift_mm_per_s": -6.8, "quadrupole_coupling_mm_per_s": null}, "Eu2": {"isomer_shift_mm_per_s": -6.1, "quadrupole_coupling_mm_per_s": null}}, "mean_isomer_shift_mm_per_s": -6.4}, "ground_state": {"method": "r²SCAN", "program": "dft", "energy_above_hull_meV_per_atom": 0, "magnetic_order": "ferromagnetic", "kind_of_order_is_decided_in_this_method": false}, "notes_on_the_results": {"notes": ["At Eu1 the calculation gives a quadrupole coupling eQVzz of +20.47 mm/s, from Vzz = +16.3 at 55° to its shortest bond (to O) and η = 0.31, with Vzz in 10²¹ V/m².", "At Eu2 the calculation gives a quadrupole coupling eQVzz of −6.96 mm/s, from Vzz = −5.54 at 67° to its shortest bond (to O) and η = 0.50, with Vzz in 10²¹ V/m².", "No quadrupole coupling is given as a value, since the f shell isn't half full, and this calculation can't be relied on for which of its orbitals are filled.", "No hyperfine field is given, since in our tests at Eu and Gd its contact part was 3 to 8 times the whole measured field.", "The remaining notes are on the crystal's structure and ground state.", "Its Eu has a moment of about 6 μB, which marks it as trivalent, or nearly so. The real trivalent ion has no moment in its ground state, since its orbital moment, which is left out here, cancels its spin. r²SCAN also puts its one empty majority-spin 4f level at or just above the Fermi level, which closes any real gap or makes it far too narrow.", "The magnetic order is undecided, since the lowest states are too close to rank with confidence.", "The ground state's Fermi level lies less than 0.1 eV above a gap of about 0.4 eV, with 2 electrons between them for every 22 atoms, and less than 0.1 eV below a gap of about 1.3 eV, with 2 holes between them for every 22 atoms. r²SCAN puts europium's filled 4f states too high, which often closes a gap, and then makes its magnetic order unreliable. In that functional the crystal's electrons nearly fill whole bands, so the real one may well be a semiconductor."]}, "run_times": {"this_property": ["r²SCAN single point with electric field gradients, 2 runs (22 atoms, spin-polarised): 9.2 min (336 k-points) and 16 min (720 k-points) on 16 vCPUs (Intel Xeon)."]}}